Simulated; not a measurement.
{"material": "SrPdCd2", "space_group": "Cmcm (63)", "method": "Plane-wave PAW DFT in our DFT code, on a perfect, fully ordered crystal, which may really be disordered, or stable only at another pressure or temperature. The main method, r²SCAN, relaxed it at 0 K within its space group, and searched its primitive cell for a lower electronic or magnetic state. Its Fermi surface is in r²SCAN, PBEsol, LAK (the meta-GGA of Lebeda, Aschebrock and Kümmel), HSE06 and r²SCAN with spin–orbit coupling, all from that structure and any moments, with no further search. Spin–orbit coupling is left out unless it's named. The interpolated bands were cut into sheets at a row of energies, for a thermal mean at 295 K, and Chambers's formula was summed over the electrons' semiclassical orbits on them, without magnetic breakdown. Except in any section on phonons, the scattering isn't calculated. Every state is assumed to have either the same mean free path λ or the same relaxation time, whose size then cancels from the weak-field Hall coefficient. In r²SCAN, HSE06 and r²SCAN with spin–orbit coupling the sheets are the program's coarser ones, since the run with the usual ones failed. The Hall tensors for assumed scattering in r²SCAN, HSE06 and r²SCAN with spin–orbit coupling, at 295 K, and any bands' parts of them, come instead from further runs, in which our own code summed the weak-field limit of Chambers's formula over the sheets' triangles, with no orbits. Those sheets were cut at the usual accuracy.", "definitions": "The Hall tensor R is that of E = (R B) × J, and is negative for electrons. Its mean is a third of its trace. The Hall density is 1/|eR|, from that mean, and counts the carriers only for a single round pocket. ρλ is the resistivity times an equal path, and its mean is that of the mean conductivity. The Hall mobility is the size of the mean R over the mean resistivity, so in an anisotropic metal it mixes directions. It's left out where the anisotropy is extreme, or puts it above the mobility for every choice of axes. The ballistic conductance is per area of the named plane. x lies along a, y in the plane of a and b, and z at right angles to both.", "tests": "Our tests, as shares of a Hall tensor's largest component (or of 0.5e-10 m³/C, if that is more), for assumed scattering: in the main method, finer meshes and sheets moved about 4,000 metals' tensors at 0 K by a median 0.3%, about one in 100 by over 10%, and the worst by 56%. Our own sum over the triangles stands in for the orbits where the usual sheets failed, where ρλ differs over tenfold between directions, or where the tensors at 0 and 295 K lie very far apart. In PBEsol, VASP with BoltzTraP2 repeated 131 cells of up to 8 atoms within a median 2.5% for equal paths and 5% for equal times, though a tenth were over about 20% off, and the worst 73%. The finer settings moved the mean transverse magnetoresistance at 100 T nm by a median 0.3% of itself and up to 20%, where it's over 0.001%. HSE06's k-mesh is twice as coarse as the others', and neither it nor the phonons' meshes were tested.", "lab_check": "Our Hall coefficients missed their lab check, which was fixed beforehand for equal paths. In 15 nonmagnetic compounds at room temperature, two of them silicides and none an aluminide, the main method's differed from the measured ones by a median 59%, with one sign wrong, and 5 of 14 elements' signs were wrong too. For equal times the compounds' differed by 57%, with no sign wrong. With the phonons' own scattering they differed by 39%, with no sign wrong, in the 14 that gave a value. Most of the measurements are of films or were read off figures, and three doubtful ones were left out. Other studies of three of our worst misses, which we looked for only afterwards, differ from those used by up to tenfold and lie nearer to ours, so these figures may overstate our errors up to twofold.", "series": ["Crystals in Cmcm with 2 Pd, 2 Sr and 4 X in the primitive cell: Hall coefficients"], "doubts": ["Some of these results are doubtful; see the notes after them."], "with_the_phonons'_scattering": "Its phonons weren't calculated, so its stability is unchecked too.", "Hall_coefficient_at_295_K_for_assumed_scattering_1e-10_m3_C": {"r²SCAN": {"equal_mean_free_paths": {"field along a": -0.813, "field along b": -0.59, "field along c": 1.19, "mean": -0.071}, "equal_relaxation_times": {"field along a": -0.764, "field along b": 1.61, "field along c": 2.3, "mean": 1.05}}, "PBEsol": {"equal_mean_free_paths": {"field along a": -0.472, "field along b": -0.781, "field along c": 0.391, "mean": -0.287}, "equal_relaxation_times": {"field along a": -1.35, "field along b": 1.33, "field along c": 1.32, "mean": 0.435}}, "LAK": {"equal_mean_free_paths": {"field along a": -1.01, "field along b": -0.623, "field along c": 1.39, "mean": -0.08}, "equal_relaxation_times": {"field along a": -0.991, "field along b": 1.39, "field along c": 2.61, "mean": 1.0}}, "HSE06": {"equal_mean_free_paths": {"field along a": -1.33, "field along b": -0.96, "field along c": 1.52, "mean": -0.258}, "equal_relaxation_times": {"field along a": -1.37, "field along b": 1.14, "field along c": 2.17, "mean": 0.646}}, "r²SCAN with spin–orbit coupling": {"equal_mean_free_paths": {"field along a": -1.23, "field along b": -0.564, "field along c": 1.49, "mean": -0.101}, "equal_relaxation_times": {"field along a": -1.03, "field along b": 1.66, "field along c": 2.3, "mean": 0.977}}}, "its_mean_for_equal_paths": {"sign": "All 5 methods with a value have it negative, though they share that assumption.", "range_across_methods_1e-10_m3_C": 0.216, "as_percent_of_their_mean_size": 140.0, "equal_times_give_the_opposite_sign_in": ["r²SCAN", "PBEsol", "LAK", "HSE06", "r²SCAN with spin–orbit coupling"]}, "by_band_in_r²SCAN_for_equal_paths": {"about": "The bands near the Fermi level, upwards in energy, but for those with next to no part. Two that a screw axis sticks together on a face of the zone count as one.", "bands": [{"percent_of_the_conductivity": 47.0, "part_of_the_mean_Hall_coefficient_1e-10_m3_C": 2.5}, {"percent_of_the_conductivity": 53.0, "part_of_the_mean_Hall_coefficient_1e-10_m3_C": -2.57}]}, "magnetoresistance": {"about": "The rise of the resistivity in a field, in % and to no finer than 0.001, for equal paths. It depends only on the field times the path. A mean is over fields and currents along x, y and z. These values have no lab check.", "transverse_mean": {"r²SCAN": {"100 T nm": 2.8, "1000 T nm": 64.0}, "PBEsol": {"100 T nm": 2.8, "1000 T nm": 63.0}, "LAK": {"100 T nm": 2.8, "1000 T nm": 64.0}, "HSE06": {"100 T nm": 2.7, "1000 T nm": 63.0}, "r²SCAN with spin–orbit coupling": {"100 T nm": 3.2, "1000 T nm": 75.0}}, "longitudinal_mean": {"r²SCAN": {"100 T nm": 1.2, "1000 T nm": 20.0}, "PBEsol": {"100 T nm": 1.2, "1000 T nm": 20.0}, "LAK": {"100 T nm": 1.1, "1000 T nm": 20.0}, "HSE06": {"100 T nm": 1.2, "1000 T nm": 20.0}, "r²SCAN with spin–orbit coupling": {"100 T nm": 1.1, "1000 T nm": 19.0}}, "in_r²SCAN_at_100_T_nm": {"field along x": {"current along x": 0.67, "current along y": 3.8, "current along z": 1.8}, "field along y": {"current along x": 2.0, "current along y": 2.2, "current along z": 4.1}, "field along z": {"current along x": 1.1, "current along y": 4.0, "current along z": 0.68}}}, "Fermi_surface": {"r²SCAN": {"rho_lambda_1e-16_ohm_m2": {"along a": 14.3, "along b": 25.2, "along c": 12.0, "mean": 15.5}, "mean_speed_1e5_m_s": 6.67, "ballistic_conductance_1e15_S_m2": {"(001)": 0.564, "(100)": 0.481, "(010)": 0.318, "(110)": 0.482, "(101)": 0.522, "(011)": 0.506, "(111)": 0.51}}, "PBEsol": {"rho_lambda_1e-16_ohm_m2": {"along a": 14.0, "along b": 24.9, "along c": 11.8, "mean": 15.3}, "mean_speed_1e5_m_s": 6.49, "ballistic_conductance_1e15_S_m2": {"(001)": 0.572, "(100)": 0.488, "(010)": 0.322, "(110)": 0.488, "(101)": 0.532, "(011)": 0.514, "(111)": 0.519}}, "LAK": {"rho_lambda_1e-16_ohm_m2": {"along a": 14.1, "along b": 24.8, "along c": 11.8, "mean": 15.3}, "mean_speed_1e5_m_s": 6.62, "ballistic_conductance_1e15_S_m2": {"(001)": 0.574, "(100)": 0.487, "(010)": 0.325, "(110)": 0.488, "(101)": 0.528, "(011)": 0.513, "(111)": 0.517}}, "HSE06": {"rho_lambda_1e-16_ohm_m2": {"along a": 14.3, "along b": 24.7, "along c": 11.1, "mean": 15.0}, "mean_speed_1e5_m_s": 7.55, "ballistic_conductance_1e15_S_m2": {"(001)": 0.604, "(100)": 0.482, "(010)": 0.329, "(110)": 0.488, "(101)": 0.537, "(011)": 0.534, "(111)": 0.526}}, "r²SCAN with spin–orbit coupling": {"rho_lambda_1e-16_ohm_m2": {"along a": 14.3, "along b": 25.7, "along c": 12.4, "mean": 15.8}, "mean_speed_1e5_m_s": 6.62, "ballistic_conductance_1e15_S_m2": {"(001)": 0.547, "(100)": 0.476, "(010)": 0.311, "(110)": 0.477, "(101)": 0.515, "(011)": 0.492, "(111)": 0.504}}}, "at_0_K": {"Hall_coefficient_1e-10_m3_C": {"r²SCAN": {"equal_mean_free_paths": {"field along a": -0.794, "field along b": -0.056, "field along c": 1.13, "mean": 0.094}, "equal_relaxation_times": {"field along a": -0.721, "field along b": 1.66, "field along c": 2.38, "mean": 1.11}}}, "largest_change_of_a_component_with_finer_meshes_and_sheets_in_r²SCAN": {"equal_mean_free_paths": {"1e-10_m3_C": 0.011, "percent_of_the_largest_component": 1.0}, "equal_relaxation_times": {"1e-10_m3_C": 0.008, "percent_of_the_largest_component": 0.3}}}, "copper_calculated_likewise": {"Hall_coefficient_at_295_K_1e-10_m3_C": {"with_the_phonons'_scattering": {"r²SCAN": -0.399, "PBEsol": -0.389, "RPBE": -0.477}, "equal_mean_free_paths": {"r²SCAN": -0.357, "PBEsol": -0.358, "LAK": -0.35, "HSE06": -0.375}, "equal_relaxation_times": {"r²SCAN": -0.452, "PBEsol": -0.453, "LAK": -0.444, "HSE06": -0.472}}, "transverse_magnetoresistance_at_100_T_nm_percent": {"r²SCAN": 0.027, "PBEsol": 0.027, "LAK": 0.027, "HSE06": 0.028}}, "structure_in_r²SCAN": {"conventional_cell": {"lengths_A": [4.442, 10.6868, 8.1174], "angles_deg": [90.0, 90.0, 90.0]}, "primitive_vectors_A": [[2.221, -5.3434, 0.0], [2.221, 5.3434, 0.0], [0.0, 0.0, 8.1174]], "fractional_sites": [["Sr", 0.9381, 0.0619, 0.25], ["Sr", 0.0619, 0.9381, 0.75], ["Pd", 0.2225, 0.7775, 0.25], ["Pd", 0.7775, 0.2225, 0.75], ["Cd", 0.6501, 0.3499, 0.0563], ["Cd", 0.3499, 0.6501, 0.5563], ["Cd", 0.6501, 0.3499, 0.4437], ["Cd", 0.3499, 0.6501, 0.9437]]}, "notes_on_the_results": {"doubts": ["The mean Hall coefficient's sign depends on the scattering: r²SCAN's for equal paths is the opposite of that for equal times, and so may be wrong.", "In r²SCAN its bands' parts of the mean Hall coefficient for equal paths nearly cancel, so unequal scattering could change even its sign.", "In r²SCAN its ρλ differs 2.1-fold between directions, so a polycrystal's Hall coefficient can lie far from this mean."]}, "run_times": ["r²SCAN relaxation of the crystal, with a search for lower electronic states, in our DFT code (8 atoms): 233 s on 32 vCPUs (Intel Xeon).", "r²SCAN Fermi sheets at 295 K, with their orbits in a magnetic field, in our DFT code, in which at least one calculation stopped for want of memory: 106 s on 16 vCPUs (AMD EPYC).", "r²SCAN Fermi sheets at 295 K, with their orbits in a magnetic field, in our DFT code (8 atoms): 92 s on 16 vCPUs (Intel Xeon).", "r²SCAN Fermi sheets at 0 K, with their orbits in a magnetic field, in our DFT code, 2 runs (8 atoms): 54 to 142 s each on 16 vCPUs (Intel Xeon).", "PBEsol Fermi sheets at 295 K, with their orbits in a magnetic field, in our DFT code (8 atoms): 193 s on 16 vCPUs (Intel Xeon).", "LAK Fermi sheets at 295 K, with their orbits in a magnetic field, in our DFT code (8 atoms): 145 s on 16 vCPUs (AMD EPYC).", "HSE06 Fermi sheets at 295 K, with their orbits in a magnetic field, in our DFT code, in which at least one calculation stopped for want of memory: 138 s on 16 vCPUs (AMD EPYC).", "HSE06 Fermi sheets at 295 K, with their orbits in a magnetic field, in our DFT code (8 atoms): 52 s on 16 vCPUs (AMD EPYC).", "r²SCAN with spin–orbit coupling Fermi sheets at 295 K, with their orbits in a magnetic field, in our DFT code, in which at least one calculation stopped for want of memory: 230 s on 16 vCPUs (AMD EPYC).", "r²SCAN with spin–orbit coupling Fermi sheets at 295 K, with their orbits in a magnetic field, in our DFT code (8 atoms): 222 s on 16 vCPUs (AMD EPYC).", "r²SCAN Fermi sheets at 295 K, for the sum over their triangles, in our DFT code (8 atoms): 498 s on 16 vCPUs (Intel Xeon).", "HSE06 Fermi sheets at 295 K, for the sum over their triangles, in our DFT code, 2 runs (8 atoms): 95 to 477 s each on 16 vCPUs (AMD EPYC).", "r²SCAN with spin–orbit coupling Fermi sheets at 295 K, for the sum over their triangles, in our DFT code, 2 runs (8 atoms): 116 to 1,814 s each on 16 vCPUs (AMD EPYC)."]}